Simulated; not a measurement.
{"formula": "YNb3S6", "space_group": "P6_3/mcm", "property": "refractive index and optical absorption", "method": {"name": "r²SCAN by independent particles, moved to HSE06's gap, without excitons, local fields, phonons or spin–orbit coupling", "program": "dft", "known_error": "In our tests on 54 crystals with direct gaps over 1.2 eV, it missed the refractive index measured below the gap by 3% on average, while Abbe numbers were about a quarter too high, and absorption near the edge was often only half the measured."}, "values": {"refractive_index_at_long_wavelengths": 3.32, "electronic_permittivity": 11.0, "refractive_index_at_589_nm": 4.52, "refractive_index_at_589_nm_by_polarisation": {"across c": 5.0, "along c": 3.36}, "birefringence_at_long_wavelengths": 0.556, "birefringence_at_589_nm": 1.644, "abbe_number": null, "onset_of_direct_absorption_at_1_per_μm_eV": 1.72, "onset_above_band_gap_eV": 0.87, "onset_of_direct_absorption_at_10_per_μm_eV": 2.05, "direct_absorption_at_589_nm_per_μm": 16, "efficiency_of_an_ideal_solar_cell_0.5_μm_thick_by_direct_absorption_percent": 11.2}, "structure": {"cell": {"a": 5.821, "c": 13.78}, "sites": [["Y", "2b", 0, 0, 0], ["Nb", "2a", 0, 0, 0.25], ["Nb", "4c", "1/3", "2/3", 0.25], ["S", "12k", 0.3374, 0, 0.136]], "relaxed_in": "r²SCAN", "starting_structure": "a guess, made by putting other elements into another crystal's structure, and relaxing or resizing it with learned potentials"}, "ground_state": {"method": "r²SCAN", "program": "dft", "energy_above_hull_meV_per_atom": 0, "magnetic_order": "none"}, "notes_on_the_results": {"notes": ["Every transition is moved up by 0.47 eV, which makes the least direct gap 1.43 eV, as in HSE06. The band gap in HSE06 is 0.85 eV, and without phonons nothing is absorbed between the two.", "The transition across r²SCAN's least direct gap, at Γ, is forbidden or nearly so: its Kane energy 2|p|²/m is under 0.01 eV. The first transition at that point whose mean Kane energy is 1 eV or more lies 0.32 eV higher.", "The polarisations' onsets lie close together: their spread, from where one reaches 1 per μm to where all do, is 0.03 eV.", "Up to 8 eV, the mean ε₂, smoothed, has peaks of 13 at 2.5 eV and 11 at 5.5 eV.", "Light of 589 nm lies above the direct gap, so the index there is the real part of a complex one, which we haven't tested and which can change fast with the wavelength. The mean index doesn't rise from 656 nm to 486, where it is 4.14 and 3.70, so it has no Abbe number.", "Sunlight (AM1.5G) offers 52.3 mA/cm² above the band gap of 0.85 eV, of which a film 500 nm thick on a mirror, with no reflection at its front, absorbs 22.4 by direct transitions. With only the radiative loss of a perfect absorber with that gap, a film's efficiency would be 11.2%. With so indirect a gap a real film also absorbs with a phonon's help, as silicon does, and could be far more efficient.", "The onsets share the error of HSE06's gap. In our tests on 27 semiconductors to which it gave under 1 eV, HSE06 missed the measured gap by 0.2 eV on average.", "The remaining notes are on the crystal's structure and ground state.", "At its size, the gap in r²SCAN is typically 20 to 40% too narrow, by our tests, and can be under half the real one."]}, "run_times": {"this_property": ["HSE06 single point with band energies (20 atoms, 50 k-points, bands at 3 k-points): 45 s on 16 vCPUs (AMD EPYC).", "HSE06 single point (20 atoms, 50 k-points): 68 s on 16 vCPUs (AMD EPYC).", "r²SCAN single point with independent-particle optics, 2 runs (20 atoms, 108 k-points): 24 s (1 k-point for the optics, 69 empty bands) and 13 min (118 empty bands) on 4 vCPUs (AMD EPYC).", "Together these used 83 vCPU-minutes."]}}